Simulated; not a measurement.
{"material": "amorphous Ca₀.₈La₀.₂O₀.₉₄N₀.₁ on monolayer MoS₂", "family": "amorphous insulators on monolayer channels", "design": {"channel": "MoS2", "host": "Ca", "guest": "La", "share": 0.2, "nitrogen": 0.1}, "what": "band alignment of amorphous Ca₀.₈La₀.₂O₀.₉₄N₀.₁ and monolayer MoS₂, as the mean of the stacks that pass their tests", "method": "A stack is periodic, with one perfect trigonal prismatic sheet of 12 formula units between the two faces of a film of the insulator. The film was melted and quenched alone by the learned potential PET-MAD, with every mass set to 25 u, and four hydrogens on each face, which extra anions balance (two H₂O in an oxide). Restraints kept it within 21 Å, the anions apart, and each hydrogen on an anion near its face. That potential, with D3's dispersion, laid the sheet on the film and set the stack's height. Then r²SCAN+rVV10 relaxed its atoms for up to about eight steps at Γ, and r²SCAN at one other k-point lined up the sheet and the film's middle by the potentials at their atoms. The insulator's edges are medians over 3 cells of the glass alone, which PET-MAD quenched and r²SCAN relaxed. They are from PBE0 with 1/ε∞ of exact exchange, in one snapshot of PET-MAD's zero-point and 300 K vibrations. The sheet is cut from the 2H crystal, as r²SCAN+rVV10 relaxes that. Its edges are the free sheet's in HSE06, each moved as spin–orbit coupling moves r²SCAN's. The code is our DFT code, but for the crystal, the spin–orbit shifts and the glass's ε∞, which are VASP's. VASP is version 6.6.1, in our patched build r9 for the channel, and its unpatched build for the permittivity. Stacks and cells of the glass are tested by their structures, with limits of our own, and those that fail are left out of the means. A stack fails if its film flew apart in the melt, if its film is polarised, if it holds a molecule of N₂, or if it partly crystallised. A cell of the glass fails for either of the last two reasons, and also counts as partly crystallised if neighbouring cations' bond-order vectors q₆ overlap by over 0.5 on average. One with a bond between two anions is also run in r²SCAN on 2×2×2 k-points, and fails unless it has a gap of at least 0.5 eV there. Any that fail several tests are counted under only one. The method's own check against measurements was made without these tests. A film counts as polarised if its ions' formal charges, such as −2 for O, add up to a dipole of over 15 e Å, or if its potential varies by over 1 eV with depth. That potential is r²SCAN's at the atoms, less the bulk glass's, averaged over each of six layers 3 Å deep, and without the part that the two surfaces share in the median of this design's films. Here fewer than three stacks passed, which is too few for a mean. In 1 of the 3 cells of the glass that count, the relaxation stopped with a force of over 0.1 eV/Å left. The largest is 0.19 eV/Å. The optical permittivity is from r²SCAN in VASP.", "check_against_measurements": {"summary": "This method failed its check, against 20 barriers for holes by photoemission on MoS₂ and WS₂ of one or more layers. A change of insulator was 1.31 eV off (root mean square), where 0.5 was allowed and predicting no change gives 1.28. The values were 1.0 eV off, and the worst, one each of TiO₂ and ZnO, 2.5 eV. Three changes of channel on silica were 0.95 eV off, against 0.57. Six conduction edges by internal photoemission were from 0.4 eV too low to 1.4 eV too high. These figures are from before hydrogen was tethered to the anions in the melt. The channel's gap, which the barrier for electrons subtracts, is unchecked, as are the density, the permittivity and the bonds.", "properties": {}}, "caveats": ["A stack has a gap if r²SCAN gives it over 0.3 eV at its one k-point. The others are averaged in, and the mean is unsound if they are the majority.", "By our own rule, a cell is partly crystallised if its cations' strongest Bragg peak is over half a perfect crystal's. Glassy ones have 0.15 to 0.4 of it, and some lie between.", "The hybrid's gaps of these glasses can miss those of real films by about 2 eV either way. Silica's is 9.9 eV against a measured 8.9 (Afanas'ev and Stesmans, 2000).", "The quick quench leaves defects in some films, such as molecules of water, or silicon with under four anions."], "caution": "Some of these results are doubtful; see the notes after them.", "percent_of_stacks_with_a_gap": null, "channel_gap_ev": 2.088, "values": {"electron_barrier_ev": null, "hole_barrier_ev": null, "insulator_gap_ev": 3.329, "density_g_cm3": 3.614, "optical_permittivity": 3.776}, "standard_errors_of_sampling": {"electron_barrier_ev": null, "hole_barrier_ev": null, "insulator_gap_ev": 0.135, "density_g_cm3": 0.06, "optical_permittivity": 0.081}, "standard_deviation_between_stacks_ev": null, "with_the_glass_edges_from": {"r2scan": {"electron_barrier_ev": null, "hole_barrier_ev": null}, "hse06": {"electron_barrier_ev": null, "hole_barrier_ev": null}, "dielectric_dependent_pbe0_at_rest": {"electron_barrier_ev": null, "hole_barrier_ev": null}}, "tests_of_the_structures": {"stacks": {"calculated": 15, "passed": 1, "partly_crystallised": 10, "polarised": 4}, "cells_of_the_glass": {"calculated": 6, "passed": 3, "with_too_small_a_gap": 1, "partly_crystallised": 2}}, "estimate_for_four_sheets": {"how": "No such stack was calculated. Four free sheets' edges are placed by the potentials at their outermost sheet's atoms, in the monolayer's line-up. They are from a 6×6 k-mesh, which can widen the gap by about 0.1 eV.", "electron_barrier_ev": null, "hole_barrier_ev": null, "channel_gap_ev": 1.541}, "definitions": "The barrier for holes is the channel's valence edge less the insulator's, and that for electrons is the insulator's conduction edge less the channel's. By our own rule, the glass's valence edge passes over one filled level for every 20 anions, which in oxides usually puts it 0.2 to 0.7 eV under the highest, and with nitrogen can put it further. Its conduction edge passes over up to as many empty levels that are spread over fewer than ten atoms.", "notes_on_the_results": {"caveats": ["The barriers rest on the dipoles of the film's faces, which the potential and the assumed amount of hydrogen set, and the standard errors leave that out. The potential feels no long-range field, and nothing keeps a film unpolarised. So a stack's barriers are for the film's middle, between faces whose own can differ by up to 1 eV in the stacks that count. An insulator that is grown on a sheet may meet it quite differently, and its screening of the sheet's gap isn't included."], "why_null": "Most of this design's stacks have no gap, so charge can cross their interfaces and pin the line-up. The mean barriers are left null, as are those of each stack with no gap. Values of percent_of_stacks_with_a_gap, electron_barrier_ev, hole_barrier_ev and standard_deviation_between_stacks_ev that aren't known to be sound are left out."}, "run_times": ["r²SCAN and HSE06 on the channel in our DFT code, 2 runs (3 to 12 atoms): 8 to 30 s each on 16 vCPUs (AMD EPYC, Intel Xeon).", "melt, quench and vibrations of the glass with PET-MAD, 6 runs (106 atoms): 1,030 to 1,549 s each on 4 vCPUs (AMD EPYC, Intel Xeon).", "r²SCAN relaxation of the glass in our DFT code, 6 runs (106 atoms): 311 to 874 s each on 16 vCPUs (AMD EPYC, Intel Xeon).", "levels of the glass in our DFT code, once with HSE06 and twice with dielectric-dependent PBE0, 6 runs (106 atoms): 339 to 764 s each on 16 vCPUs (AMD EPYC, Intel Xeon).", "melt and quench of the film with PET-MAD, 16 runs (135 atoms): 1,023 to 1,934 s each on 4 vCPUs (Intel Xeon).", "relaxation of the sheet on the film with PET-MAD and D3, 16 runs (171 atoms): 200 to 476 s each on 4 vCPUs (AMD EPYC, Intel Xeon).", "r²SCAN+rVV10 relaxation of the stack in our DFT code, 15 runs (171 atoms): 85 to 183 s each on 16 vCPUs (AMD EPYC, Intel Xeon).", "r²SCAN+rVV10 relaxation of the stack in our DFT code, with no result as it stopped with an error, 2 runs: 82 to 107 s each on 16 vCPUs (AMD EPYC).", "r²SCAN bands of the glass on 2×2×2 k-points in our DFT code (106 atoms): 97 s on 16 vCPUs (Intel Xeon)."]}